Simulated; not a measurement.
{"step": "O–H → H on another O, sought towards the channel's middle, in a cell of charge +1", "site": "one of the stack's own O atoms", "place": "0.6 Å into the amorphous Al₂O₃ from interface 1, amorphous InGaZnO₄ under amorphous Al₂O₃", "stack": "amorphous Al₂O₃ on amorphous InGaZnO₄", "series": ["a proton's hop in amorphous Al₂O₃, towards the channel's middle, in a stack of amorphous Al₂O₃ on amorphous InGaZnO₄, by its depth at interface 1, amorphous InGaZnO₄ under amorphous Al₂O₃"], "model": "The clean cell has 270 atoms and is 11.0 × 11.0 Å in the plane. It repeats 14 Å of amorphous InGaZnO₄ and 11 Å of amorphous Al₂O₃, with no vacuum. The periodic stack has 14 Å of amorphous InGaZnO₄ and 11 Å of amorphous Al₂O₃, with two abrupt interfaces and no hydrogen. Both glasses were melted and quenched together, with walls to keep their cations from mixing, on the learned potential NEP89, and then annealed on the learned potential PET-MAD, while a restraint kept the layers from polarising along the normal. This one was chosen from 8 that r²SCAN relaxed, by their energies, gaps, built-in fields and odd coordinations. r²SCAN aged it by keeping whichever of 630 local disturbances lowered it, and relaxed its atoms and its period at a fixed area. The disorder of so small a cell leaves a built-in field of about 0.4 V/nm in the amorphous InGaZnO₄, in r²SCAN. It is one model of many possible local structures.", "method": "Plane-wave PAW DFT in our DFT code, with waves that fade out about a cutoff of 510 eV and end at 561, the one k-point (¼, ¼, ¼) and 0.01 eV of Gaussian smearing. A model of springs sketched routes for this step, with its possible partners and the sides from which they meet. A learned potential followed those, and proposed 3 routes. The meta-GGA r²SCAN took a single point at each one's top, and relaxed the ends of each, with all atoms free in a fixed lattice. It ran a climbing-image nudged elastic band of five inner images on 3 of them, and the one with about the lowest top is given, with a preference for the named bonds and for low ends. The screened hybrid HSE06 then relaxed that route's ends and band again. The values in the double range-separated hybrid HISS are single points on HSE06's structures. A charge's periodic images are removed by this study's own solution of Komsa and Pasquarello's model for layered dielectrics. A band edge is the bulk's in the same functional, lined up by the potential in its layer. Every functional's start, top and end were solved with a search for lower electronic states. This is one step at one site of one model, and another mechanism can be lower. The energies have no vibrations, tunnelling or temperature.", "known_errors": "Against 10 measured activation energies of H₂'s reaction with dangling bonds and of the H's loss, with zero-point terms, HSE06 was 0.35 eV off on average (16% of their size). That missed our marks, but beat predicting no change between like cases. The others' mean misses were: HISS 0.36 eV (17%), r²SCAN 0.39 eV (18%). At the Si and Ge of a channel, its barriers counted from H₂ in the gas were on average 0.33 eV too low (21%), and its energies to free an H atom 0.48 eV too high (18%). Some of the measured barriers count from H₂ dissolved in the oxide, which could move that first error by 0.1 eV (6%) either way. Those are all in Si, SiGe, SiC or SiO₂, and no other material's, passivant's or step's energy was checked. In 162 cases drawn at random, a wider search from another seed found a top over 0.1 eV lower in r²SCAN for 11, by up to 1.05 eV (65% of its barrier). In 124 cases, VASP's r²SCAN barrier on the same structures differed by 0.01 eV on average (0.9%).", "conventions": "The reaction energy is the end's less the start's. Each is this route's own local minimum, with the reactants or the products side by side, and their lowest form can lie well under it. Atoms keep their numbers in the clean stack, but for added ones and the site's own H, which follow those, and z runs across the layers. Each near atom is given in one periodic image, so a bond may cross the cell's edge. An IAO charge is an atom's charge in our DFT code's intrinsic atomic orbitals. This thin cell's gap is wider than the bulk's, so it can hold a carrier on atoms that it would leave in a thick layer.", "bonds_in_HSE06": {"broken": ["In31–O112", "O134–H271"], "formed": ["O112–H271", "Al188–O229"]}, "barrier_eV": {"HSE06": 0.53, "HISS": 0.61, "r²SCAN": 0.49}, "reverse_barrier_eV": {"HSE06": 1.66, "HISS": 1.68, "r²SCAN": 1.65}, "reaction_energy_eV": {"HSE06": -1.13, "HISS": -1.06, "r²SCAN": -1.16}, "agreement_of_the_functionals": {"spread_of_the_barrier": "0.12 eV, or 23% of HSE06's barrier", "all_give_the_reaction_energy_one_sign": true}, "paths": {"HSE06": {"distance_along_it_angstrom": [0.0, 0.59, 1.14, 1.75, 2.44, 3.07, 3.72], "uncorrected_energy_eV": [0.0, 0.1, 0.3, 0.53, -0.49, -0.98, -1.11], "lengths_angstrom": {"In31–O112": [2.11, 2.11, 2.13, 2.22, 2.34, 2.44, 2.58], "O112–H271": [2.83, 2.46, 1.96, 1.3, 0.97, 0.98, 0.99], "O134–H271": [0.97, 0.97, 0.98, 1.18, 1.98, 2.47, 2.69], "Al188–O229": [2.58, 2.63, 2.63, 2.58, 2.48, 2.38, 2.28]}}, "r²SCAN": {"distance_along_it_angstrom": [0.0, 0.63, 1.23, 1.74, 2.41, 3.08, 3.77], "uncorrected_energy_eV": [0.0, 0.11, 0.31, 0.49, -0.48, -1.01, -1.14], "lengths_angstrom": {"In31–O112": [2.11, 2.12, 2.15, 2.22, 2.33, 2.44, 2.59], "O112–H271": [2.81, 2.44, 1.9, 1.32, 0.98, 0.98, 0.99], "O134–H271": [0.97, 0.97, 0.99, 1.18, 1.95, 2.49, 2.71], "Al188–O229": [2.57, 2.62, 2.62, 2.57, 2.49, 2.37, 2.25]}}}, "hydrogen's_vibrations_in_r²SCAN": {"moving_atoms_with_all_others_held": ["H271"], "harmonic_modes_per_cm": {"start": [756, 1018, 3544], "top": ["840i", 1212, 1727], "end": [987, 1074, 3067]}, "zero_point_energy_to_add_eV": {"barrier": {"H": -0.147, "D": -0.104}, "reverse_barrier": {"H": -0.136, "D": -0.096}, "reaction_energy": {"H": -0.012, "D": -0.008}}}, "rates": {"about": "Estimates as (kT/h) exp(−barrier/kT), with any zero-point term above, and with no entropy or tunnelling. They are for atoms that already lie as at that end, so the supply of a reactant isn't in them. A barrier under 0.15 eV has none, nor has a path with no top between its ends, or an end that is held or that lies over a dip. The isotope ratio is from the harmonic partition functions of the modes above. An error of 0.1 eV is a factor of 18 at 125 °C, and of 6 at 400 °C.", "forward at 125 °C": {"log10_per_second": {"HSE06": 8.1, "HISS": 7.1, "r²SCAN": 8.6}, "spread_in_decades": 1.5, "rate_over_that_with_D_for_every_moving_H": 3.9}, "forward at 400 °C": {"log10_per_second": {"HSE06": 10.3, "HISS": 9.7, "r²SCAN": 10.6}, "spread_in_decades": 0.9, "rate_over_that_with_D_for_every_moving_H": 2.4}, "reverse at 125 °C": {"log10_per_second": {"HSE06": -6.4, "HISS": -6.6, "r²SCAN": -6.2}, "spread_in_decades": 0.4, "rate_over_that_with_D_for_every_moving_H": 3.4}, "reverse at 400 °C": {"log10_per_second": {"HSE06": 1.7, "HISS": 1.6, "r²SCAN": 1.8}, "spread_in_decades": 0.2, "rate_over_that_with_D_for_every_moving_H": 2.2}}, "electrons_in_HSE06": {"gap of amorphous InGaZnO₄, eV": 2.62, "start": {"iao_charges": {"H271": 0.39, "O112": -1.03, "O134": -0.71}}, "top": {"iao_charges": {"H271": 0.37, "O112": -0.96, "O134": -0.84}}, "end": {"iao_charges": {"H271": 0.38, "O112": -0.91, "O134": -0.89}}}, "ends_in_HSE06": {"start": [{"atom": "H271", "bonds_angstrom": {"O134": 0.967}}, {"atom": "O112", "bonds_angstrom": {"Al179": 1.745, "Zn59": 1.913, "In31": 2.108}, "bond_angles_degrees": [104.5, 111.2, 144.1]}, {"atom": "O134", "bonds_angstrom": {"H271": 0.967, "Al149": 1.92, "Al179": 2.062, "Al171": 2.078}, "bond_angles_degrees": [89.0, 91.6, 103.1, 104.3, 120.4, 134.8]}], "end": [{"atom": "H271", "bonds_angstrom": {"O112": 0.99}}, {"atom": "O112", "bonds_angstrom": {"H271": 0.99, "Al179": 1.824, "Zn59": 1.975}, "bond_angles_degrees": [108.7, 110.8, 115.6]}, {"atom": "O134", "bonds_angstrom": {"Al149": 1.805, "Al179": 1.843, "Al171": 1.87}, "bond_angles_degrees": [103.4, 127.8, 128.6]}]}, "near_atoms_in_HSE06_angstrom": {"start": {"H271": [0.43, 0.43, 1.16], "O134": [0.37, -0.53, 1.19], "O112": [-1.08, -0.06, -1.18], "Al179": [-1.55, -0.49, 0.44], "Al149": [2.12, -0.62, 0.41], "O130": [1.85, -0.89, -1.33], "In31": [0.08, -1.69, -1.85], "O62": [-1.69, 0.96, 1.52], "O106": [-1.39, -2.32, 0.38], "O105": [2.4, 1.06, 0.09], "Zn59": [-1.67, 1.71, -1.62], "Al182": [-0.64, 1.94, 2.67], "Al171": [0.71, -1.02, 3.18], "O113": [0.96, 2.59, 2.09], "O216": [-3.37, -0.74, 0.45], "O82": [2.52, -0.34, 2.55], "O210": [-0.21, 0.51, 3.65], "Al169": [2.45, 2.38, 1.16], "O204": [2.99, -2.07, 0.76], "In25": [0.1, -3.6, 1.23], "O206": [0.28, -0.76, -3.9], "O229": [1.33, -2.66, 2.73], "O205": [-1.05, -1.81, 3.68], "O266": [-3.75, 1.35, -1.53], "Al188": [1.75, -2.79, 5.27]}, "top, those over 0.1 Å from the start": {"H271": [0.0, 0.0, 0.0], "O134": [0.32, -0.44, 1.05], "O112": [-0.88, 0.01, -0.96], "Al179": [-1.65, -0.57, 0.57], "Al149": [2.06, -0.55, 0.49], "O62": [-1.81, 0.94, 1.54], "O105": [2.61, 1.05, 0.08], "Al182": [-0.5, 1.87, 2.4], "O113": [1.05, 2.64, 1.99], "O216": [-3.41, -0.83, 0.4], "Al169": [2.53, 2.41, 1.1]}, "end, those over 0.1 Å from the start": {"H271": [0.07, 0.21, -1.14], "O134": [0.28, -0.72, 1.37], "O112": [-0.92, 0.15, -1.08], "Al179": [-1.37, -0.5, 0.56], "Al149": [1.91, -0.54, 0.62], "O130": [1.49, -0.67, -1.18], "In31": [0.18, -2.06, -1.83], "O106": [-1.26, -2.37, 0.15], "O105": [2.53, 1.04, 0.16], "Zn59": [-1.76, 1.87, -1.58], "Al182": [-0.5, 1.91, 2.56], "O113": [1.07, 2.65, 2.11], "O216": [-3.19, -0.74, 0.39], "O204": [2.87, -2.01, 0.78], "In25": [0.19, -3.53, 1.3], "O206": [0.23, -0.83, -3.85], "O229": [1.39, -2.68, 2.91], "Al188": [1.76, -2.78, 5.15]}}, "other_routes_in_r²SCAN": ["Its top lies 0.04 eV over the given one's.", "Its top lies 0.10 eV over the given one's."], "run_times": ["r²SCAN relaxation in our DFT code (270 atoms): 71 s on 16 vCPUs (AMD EPYC).", "r²SCAN single point with a search for lower states in our DFT code, 4 runs (270 to 271 atoms): 127 to 135 s each on 16 vCPUs (AMD EPYC).", "sketches of the reaction's routes from a model of springs: 3 s on 2 vCPUs (AMD EPYC).", "searches for saddles and their ends with a learned potential, and not DFT (271 atoms): 32 s on one shared H100.", "r²SCAN single point in our DFT code, 3 runs (271 atoms): 38 to 51 s each on 16 vCPUs (AMD EPYC).", "r²SCAN relaxation of a reaction's end in our DFT code, 6 runs (271 atoms): 59 to 114 s each on 16 vCPUs (AMD EPYC).", "r²SCAN elastic band in our DFT code, 3 runs (271 atoms): 498 to 765 s each on 16 vCPUs (AMD EPYC).", "HSE06 relaxation in our DFT code (270 atoms): 19 s on one H200.", "HSE06 single point with a search for lower states in our DFT code, 3 runs (270 to 271 atoms): 35 to 41 s each on one H200.", "HSE06 relaxation of a reaction's end in our DFT code (271 atoms): 19 s on one H200.", "HSE06 relaxation of a reaction's end in our DFT code (271 atoms): 18 s on one H100.", "HSE06 elastic band in our DFT code (271 atoms): 88 s on one H200.", "HSE06 single point with a search for lower states in our DFT code (271 atoms): 41 s on one H100.", "HISS single point with a search for lower states in our DFT code, 2 runs (271 atoms): 52 s each on one H200.", "HISS single point with a search for lower states in our DFT code, 2 runs (270 to 271 atoms): 62 to 63 s each on one H100.", "r²SCAN displacements of hydrogen in our DFT code, 3 runs (271 atoms): 144 to 182 s each on 16 vCPUs (AMD EPYC)."]}